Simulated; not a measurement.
{"formula": "Sm3Co2Ge3", "space_group": "Cmcm", "property": "orbital make-up of the electronic states", "method": {"name": "r²SCAN, with Löwdin's projections of the states", "program": "our DFT code", "known_error": "In our tests on 61 crystals, our DFT code and VASP agreed within 0.05 eV on a centre and 1 point on a share nine times in ten, but another choice of orbitals often changes a share by 10 to 60% of itself, and typically moves a centre by 0.1 eV, or by 0.3 for an early metal's d and 0.7 for a metal's p."}, "notes": ["Our DFT code projects the states on free atoms' orbitals, made orthogonal by Löwdin's method, and our own script averages over energy, so counts and shares are approximate.", "A shell's centre is the mean energy of the middle 80% of its filled states, over all its element's atoms, and its marks are the means around their 10% and 90% points. Its count includes its share of the bonds, so a formally empty shell has one too.", "Energies are from the Fermi level, and states are counted down to −12 eV, or −17 for Sm 5d, Ge 4s and Ge 4p. A shell may have gaps between its marks, so its centre is a mean and needn't be a level. Weight in a distant band can pull a mark far out, and the centre too.", "Densities of states are of both spins, and are converged to about 5%, except beside narrow peaks and in dips. Those at the Fermi level are averaged over about 0.1 eV, so beside a steep edge they take in its tail.", "The rest of the states lies in shells that aren't named, such as most elements' outer s, or in no orbital, as between the atoms. Most metals' empty p shells aren't projected on, so their neighbours' counts and shares take in part of that weight.", "The d shell of Sm is wide enough to take in part of the neighbours' states, so its weight in the filled states and at the Fermi level can be too high.", "The remaining notes are on the crystal's structure and ground state.", "Sm is calculated as trivalent, with its 4f electrons held in the core, so their moment and levels are left out. Its PAW file is pslibrary's, regenerated with an added f projector that was set by agreement with VASP.", "r²SCAN puts the magnetic metals Cr, Fe and Co too low in energy beside many of their compounds, so one that has been made can seem unstable, most of all where that element is among its competing phases.", "r²SCAN can give a metal moments that are too large, or that the real one lacks, and can choose the wrong order."], "values": {"filled_shells": {"Sm 5d": {"electrons_per_atom": 2.2, "centre_eV": -2.19, "lower_mark_eV": -7.0, "upper_mark_eV": -0.5}, "Co 3d": {"electrons_per_atom": 7.8, "centre_eV": -1.92, "lower_mark_eV": -3.3, "upper_mark_eV": -0.6}, "Ge 4s": {"electrons_per_atom": 1.4, "centre_eV": -8.64, "lower_mark_eV": -9.9, "upper_mark_eV": -5.8}, "Ge 4p": {"electrons_per_atom": 3.1, "centre_eV": -2.54, "lower_mark_eV": -4.5, "upper_mark_eV": -0.7}}, "states_at_the_fermi_level_per_eV_per_atom": 0.33, "mean_states_per_eV_per_atom_in_ranges_from_the_fermi_level": {"−1.5 to 0 eV": 0.94, "−0.3 to 0 eV": 0.38, "0 to 0.3 eV": 0.35, "0 to 1.5 eV": 0.58}, "shares_at_the_fermi_level_percent": {"Co 3d": 41, "Sm 5d": 35, "Ge 4p": 18, "Ge 4s": 1, "the rest": 5}, "states_at_the_fermi_level_per_eV_per_atom_of_its_element": {"Sm 5d": 0.31, "Co 3d": 0.54, "Ge 4s": 0.011, "Ge 4p": 0.16}}, "structure": {"cell": {"a": 4.243, "b": 10.678, "c": 14.211}, "sites": [["Sm", "4c", 0, 0.135, 0.25], ["Sm", "8f", 0, 0.4152, 0.1095], ["Co", "8f", 0, 0.2891, 0.5857], ["Ge", "4c", 0, 0.8299, 0.25], ["Ge", "8f", 0, 0.1245, 0.041]], "relaxed_in": "r²SCAN", "starting_structure": "a calculated one from the Open Quantum Materials Database"}, "ground_state": {"method": "r²SCAN", "program": "our DFT code", "energy_above_hull_meV_per_atom": 45, "magnetic_order_without_4f_moments": "antiferromagnetic"}, "notes_on_the_results": {"notes": ["Within 1.5 eV of the Fermi level the density of states, per eV and atom and averaged over about 0.1 eV, is highest (1.81) at −0.80 eV. It stays above half of that from −1.03 to −0.38 eV. Within 1.5 eV of the Fermi level it is lowest (0.32) at +1.45 eV."]}, "run_times": {"this_property": ["Our DFT code, r²SCAN single point with density of states (32 atoms, 108 k-points, 480-point k-mesh for the density of states, spin-polarised): 4.6 min on 16 vCPUs (AMD EPYC)."]}}